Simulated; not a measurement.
{"formula": "La2AlSb4", "space_group": "P-4m2", "property": "Mössbauer parameters", "of": {"nucleus": "121Sb"}, "method": {"name": "r²SCAN+rVV10", "program": "dft", "known_error": "In our tests its isomer shifts missed 16 measured ones by 0.5 mm/s on average, and its quadrupole couplings missed 83 measured ones of various elements, three of them Sb's, by 10% in the median."}, "notes": ["The parameters are for atoms at rest. Velocities are for the γ ray of 37.13 keV. The coupling is eQVzz, for the ground level's tabulated quadrupole moment Q of −543 mb (Stone, IAEA, INDC(NDS)-0833, 2021). A site's number counts its element's sites in the structure's order.", "The isomer shift is against InSb, from the density at the nucleus by a straight line that is fitted to the measured shifts of 16 sites. In our tests that line put InSb itself at +0.47 mm/s, and not at zero. How well it ranks similar crystals hasn't been tested.", "Spin–orbit coupling is left out, which can move the gradients at and beside Sb. In our tests it moved some heavy elements' by next to nothing, and Bi's in Bi₂Se₃ by over half."], "structure": {"cell": {"a": 4.389, "c": 10.658}, "sites": [["La", "2g", 0, 0.5, 0.2639], ["Al", "1a", 0, 0, 0], ["Sb", "1c", 0.5, 0.5, 0.5], ["Sb", "1d", 0, 0, 0.5], ["Sb", "2g", 0, 0.5, 0.8505]], "relaxed_in": "r²SCAN+rVV10", "starting_structure": "a calculated one from the Alexandria database"}, "values": {"sites": {"Sb1": {"isomer_shift_mm_per_s": -0.94, "quadrupole_coupling_mm_per_s": 16.75, "Vzz_1e21_V_per_m2": -38.2, "asymmetry": 0, "Vzz_axis": "along c"}, "Sb2": {"isomer_shift_mm_per_s": -0.9, "quadrupole_coupling_mm_per_s": 14.98, "Vzz_1e21_V_per_m2": -34.2, "asymmetry": 0, "Vzz_axis": "along c"}, "Sb3": {"isomer_shift_mm_per_s": 1.02, "quadrupole_coupling_mm_per_s": 8.89, "Vzz_1e21_V_per_m2": -20.3, "asymmetry": 0.42, "Vzz_axis": "at right angles to c"}}, "mean_isomer_shift_mm_per_s": 0.05}, "ground_state": {"method": "r²SCAN+rVV10", "program": "dft", "energy_above_hull_meV_per_atom": 31, "magnetic_order": "none"}, "notes_on_the_results": {"notes": ["By Löwdin's projections, Sb1's valence shell holds 1.64 s and 3.39 p electrons, of which the p orbital along the axis of Vzz holds 1.38 electrons, and the two across it 1.01 each on average; Sb2's valence shell holds 1.64 s and 3.38 p electrons, of which the p orbital along the axis of Vzz holds 1.35 electrons, and the two across it 1.02 each on average; Sb3's valence shell holds 1.49 s and 3.71 p electrons, of which the p orbital along the axis of Vzz holds 1.38 electrons, and the two across it 1.16 each on average. These counts move charge from anions to cations, so they compare only between sites with like neighbours, and to about 0.03 electron. In our tests such counts followed large changes of a gradient, but not always those of about 10%. In a few test crystals an s electron was worth about −19 mm/s of shift, and a p electron +1."]}, "run_times": {"this_property": ["r²SCAN+rVV10 single point with electric field gradients, 2 runs (7 atoms): 12 s (968 k-points) and 18 s (1,960 k-points) on 16 vCPUs (AMD EPYC).", "r²SCAN+rVV10 single point (7 atoms, 432 k-points): 42 s on 4 vCPUs (Intel Xeon).", "Together these used 11 vCPU-minutes."]}}